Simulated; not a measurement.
{"series": "dissociative adsorption, as the site changes (reaction: H₂O(g) → OH* + H*; crystal: 4H-SiC; face: (0001) with bilayer steps; cover of the other sites: H)", "what_changes": "the site", "about": "These values are gathered from the members' own records, and the series may have further members that aren't given here. A pair of members is compared in the methods that have both. The methods disagree on it if two put it in opposite orders, each by more than any stated margin, and it's otherwise too close to tell if one is within that margin. Signs are counted likewise. A percentage is null where the mean size is within the margin. Agreement between methods doesn't show that they're right.", "quantities": [{"quantity": "the largest rise on the whole way from the reactants to the products, any desorption included, in eV", "methods_and_checks": ["Plane-wave PAW DFT on slabs in the DFT code, with no zero-point terms. A learned potential proposed the structures, r²SCAN+rVV10 converged them, and any other method is a single point on those. This sort of step missed our check against measurements. Against 3 measured activation energies of hydrides' and HCl's sticking on Si(001) and Ge(001), with zero-point terms added and the lowest of our mechanisms for each, r²SCAN+rVV10 was off by 0.33 eV on average (98% of their mean size), and too low in each. On the same structures the error was 0.26 eV (77%) in HSE06-D3(BJ), 0.21 eV (62%) in rev-vdW-DF2, 0.19 eV (57%) in RPBE. An apparent activation energy of sticking is only a rough measure of the saddle's energy from the gas. RPBE has no dispersion term, so can put a state that dispersion binds, as it does a large adsorbed molecule, far too high. The methods' agreement is therefore also counted without it."], "members": [{"member": "at an atom of a step's edge and a top atom bonded to it (bare C and bare Si)", "r²SCAN+rVV10": 0.29, "HSE06-D3(BJ)": 0.3, "rev-vdW-DF2": 0.26, "RPBE": 0.26, "ωB97M-V": 0.37}, {"member": "at an atom of a step's edge and the lower terrace's nearest (bare C and bare Si)", "note": "No saddle was found.", "r²SCAN+rVV10": 0.0}, {"member": "at two neighbouring atoms of a step's edge (bare C and bare C)", "note": "No path was found."}]}, {"quantity": "the adsorption energy, in eV", "methods_and_checks": ["Plane-wave PAW DFT on slabs in the DFT code, with no zero-point terms. A learned potential proposed the structures, r²SCAN+rVV10 converged them, and any other method is a single point on those. This sort of step missed our check against measurements. Against 3 measured activation energies of hydrides' and HCl's sticking on Si(001) and Ge(001), with zero-point terms added and the lowest of our mechanisms for each, r²SCAN+rVV10 was off by 0.33 eV on average (98% of their mean size), and too low in each. On the same structures the error was 0.26 eV (77%) in HSE06-D3(BJ), 0.21 eV (62%) in rev-vdW-DF2, 0.19 eV (57%) in RPBE. An apparent activation energy of sticking is only a rough measure of the saddle's energy from the gas. RPBE has no dispersion term, so can put a state that dispersion binds, as it does a large adsorbed molecule, far too high. The methods' agreement is therefore also counted without it."], "members": [{"member": "at an atom of a step's edge and a top atom bonded to it (bare C and bare Si)", "r²SCAN+rVV10": -1.31, "HSE06-D3(BJ)": -1.29, "rev-vdW-DF2": -1.12, "RPBE": -0.68, "ωB97M-V": -1.33}, {"member": "at two neighbouring atoms of a step's edge (bare C and bare C)", "r²SCAN+rVV10": -0.24, "HSE06-D3(BJ)": -0.22, "rev-vdW-DF2": -0.21, "RPBE": 0.04, "ωB97M-V": -0.24}], "agreement": {"margin": 0.03, "all methods but RPBE": {"on_each_member's_sign": {"agree": 2, "disagree": 0}, "on_each_pair's_order": {"agree": 1, "disagree": 0}}, "all methods": {"on_each_member's_sign": {"agree": 1, "disagree": 1}, "on_each_pair's_order": {"agree": 1, "disagree": 0}}, "HSE06-D3(BJ) against r²SCAN+rVV10": {"on_each_member's_sign": {"agree": 2, "disagree": 0}, "on_each_pair's_order": {"agree": 1, "disagree": 0}, "mean_difference": 0.02, "mean_absolute_difference_as_percent_of_the_mean_size": 2.6, "mean_absolute_difference_in_changes_between_members_as_percent_of_their_mean_size": 0.0}, "rev-vdW-DF2 against r²SCAN+rVV10": {"on_each_member's_sign": {"agree": 2, "disagree": 0}, "on_each_pair's_order": {"agree": 1, "disagree": 0}, "mean_difference": 0.11, "mean_absolute_difference_as_percent_of_the_mean_size": 14.2, "mean_absolute_difference_in_changes_between_members_as_percent_of_their_mean_size": 15.0}, "ωB97M-V against r²SCAN+rVV10": {"on_each_member's_sign": {"agree": 2, "disagree": 0}, "on_each_pair's_order": {"agree": 1, "disagree": 0}, "mean_difference": -0.01, "mean_absolute_difference_as_percent_of_the_mean_size": 1.3, "mean_absolute_difference_in_changes_between_members_as_percent_of_their_mean_size": 1.9}, "RPBE against r²SCAN+rVV10": {"on_each_member's_sign": {"agree": 1, "disagree": 1}, "on_each_pair's_order": {"agree": 1, "disagree": 0}, "mean_difference": 0.455, "mean_absolute_difference_as_percent_of_the_mean_size": 58.7, "mean_absolute_difference_in_changes_between_members_as_percent_of_their_mean_size": 32.7}}}, {"quantity": "the reaction energy, in eV", "methods_and_checks": ["Plane-wave PAW DFT on slabs in the DFT code, with no zero-point terms. A learned potential proposed the structures, r²SCAN+rVV10 converged them, and any other method is a single point on those. This sort of step missed our check against measurements. Against 3 measured activation energies of hydrides' and HCl's sticking on Si(001) and Ge(001), with zero-point terms added and the lowest of our mechanisms for each, r²SCAN+rVV10 was off by 0.33 eV on average (98% of their mean size), and too low in each. On the same structures the error was 0.26 eV (77%) in HSE06-D3(BJ), 0.21 eV (62%) in rev-vdW-DF2, 0.19 eV (57%) in RPBE. An apparent activation energy of sticking is only a rough measure of the saddle's energy from the gas. RPBE has no dispersion term, so can put a state that dispersion binds, as it does a large adsorbed molecule, far too high. The methods' agreement is therefore also counted without it."], "members": [{"member": "at an atom of a step's edge and a top atom bonded to it (bare C and bare Si)", "r²SCAN+rVV10": -4.03, "HSE06-D3(BJ)": -3.96, "rev-vdW-DF2": -3.75, "RPBE": -3.31, "ωB97M-V": -4.07}, {"member": "at an atom of a step's edge and the lower terrace's nearest (bare C and bare Si)", "r²SCAN+rVV10": -4.67, "HSE06-D3(BJ)": -4.77, "rev-vdW-DF2": -4.52, "RPBE": -3.93}, {"member": "at two neighbouring atoms of a step's edge (bare C and bare C)", "r²SCAN+rVV10": -2.54, "HSE06-D3(BJ)": -2.72, "rev-vdW-DF2": -2.73, "RPBE": -2.12, "ωB97M-V": -2.95}], "agreement": {"margin": 0.03, "all methods but RPBE": {"on_each_member's_sign": {"agree": 3, "disagree": 0}, "on_each_pair's_order": {"agree": 3, "disagree": 0}}, "all methods": {"on_each_member's_sign": {"agree": 3, "disagree": 0}, "on_each_pair's_order": {"agree": 3, "disagree": 0}}, "HSE06-D3(BJ) against r²SCAN+rVV10": {"on_each_member's_sign": {"agree": 3, "disagree": 0}, "on_each_pair's_order": {"agree": 3, "disagree": 0}, "mean_difference": -0.07, "mean_absolute_difference_as_percent_of_the_mean_size": 3.1, "mean_absolute_difference_in_changes_between_members_as_percent_of_their_mean_size": 11.7}, "rev-vdW-DF2 against r²SCAN+rVV10": {"on_each_member's_sign": {"agree": 3, "disagree": 0}, "on_each_pair's_order": {"agree": 3, "disagree": 0}, "mean_difference": 0.08, "mean_absolute_difference_as_percent_of_the_mean_size": 5.5, "mean_absolute_difference_in_changes_between_members_as_percent_of_their_mean_size": 22.1}, "ωB97M-V against r²SCAN+rVV10": {"on_each_member's_sign": {"agree": 2, "disagree": 0}, "on_each_pair's_order": {"agree": 1, "disagree": 0}, "mean_difference": -0.225, "mean_absolute_difference_as_percent_of_the_mean_size": 6.8, "mean_absolute_difference_in_changes_between_members_as_percent_of_their_mean_size": 24.8}, "RPBE against r²SCAN+rVV10": {"on_each_member's_sign": {"agree": 3, "disagree": 0}, "on_each_pair's_order": {"agree": 3, "disagree": 0}, "mean_difference": 0.627, "mean_absolute_difference_as_percent_of_the_mean_size": 16.7, "mean_absolute_difference_in_changes_between_members_as_percent_of_their_mean_size": 15.0}}}]}